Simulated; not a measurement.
{"formula": "Nb6MoNi", "space_group": "I4/mmm", "property": "optical response and colour of a metal", "method": {"name": "r²SCAN", "program": "dft", "known_error": "In our tests on 21 metals, its reflectance near 633 nm missed the measured one by 4 percentage points in the median, but by 19 to 28 in copper, TiN and AuAl₂, and in an earlier test by 38 in VN."}, "notes": ["The spectrum is that of independent particles, without local fields or spin–orbit coupling. The free electrons' damping isn't calculated, but taken as 0.1 eV. The transitions between bands are smeared by 0.1 eV, and their lifetimes, which would smooth peaks and dips, are left out.", "A reflectance is a flat surface's at normal incidence, and the colour is that of its mirror reflection in daylight. They and ε are means over polarisations. The film is free-standing and has that mean ε, and the sunlight is AM1.5G. The sphere is far smaller than the wavelength, and a value for a range is a mean over photon energy.", "The lowest plasmon is taken as the first energy at which ε₁ rises through zero with an ε₂ under 2, or under 5 if that zero is sharp. The strongest peak of energy loss can lie far higher. Over 8 eV ε₁ often grazes zero, so the plasmon can be many eV wide, and another zero could have counted. Its energy hasn't been tested against measurement."], "values": {"unscreened_plasma_energy_of_free_electrons_eV": 4.79, "least_unscreened_plasma_energy_over_polarisations_eV": 3.96, "polarisation_of_plasmon_and_onset": "across c", "lowest_plasmon_eV": 11.82, "interband_onset_eV": null, "reflectance_percent": {"450 nm": 60, "550 nm": 65, "633 nm": 68, "650 nm": 69}, "permittivity_at_633_nm": {"ε1": -12, "ε2": 30}, "interband_ε2": {"0.5 eV": 132, "0.75 eV": 100, "1 eV": 69, "1.25 eV": 52, "1.5 eV": 48, "2 eV": 29, "3 eV": 18, "5 eV": 15}, "plasmonic_quality_−ε1/ε2_at_633_nm": 0.4, "colour_CIELAB": {"L*": 85, "a*": 0, "b*": 5, "C*": 5}, "sunlight_absorbed_by_an_opaque_piece_percent": 30, "daylight_through_a_10_nm_film_percent": 15, "width_of_hyperbolic_range_eV": 0.0, "absorption_of_a_small_sphere_in_water_um2_per_um3": {"400 to 700 nm": 11, "700 to 1350 nm": 2.7}, "mean_interband_ε2_from_800_to_2500_nm": 76}, "structure": {"cell": {"a": 4.55, "c": 13.017}, "sites": [["Nb", "4e", 0, 0, 0.2482], ["Nb", "8g", 0, 0.5, 0.1204], ["Mo", "2a", 0, 0, 0], ["Ni", "2b", 0, 0, 0.5]], "relaxed_in": "r²SCAN", "starting_structure": "a calculated one from the Alexandria database"}, "ground_state": {"method": "r²SCAN", "program": "dft", "energy_above_hull_meV_per_atom": 78, "magnetic_order": "none"}, "notes_on_the_results": {"notes": ["The free electrons' plasma energy is 4.79 eV (5.2 across c and 4.0 along c). The plasmon is given for light polarised across c, where the crystal conducts best. With the transitions between bands, the lowest plasmon lies at 11.82 eV, where that polarisation's ε₁ rises through zero and ε₂, with the free electrons' part, is 1.8.", "For light polarised across c, the ε₂ of the transitions between bands is already over 1 at 0.3 eV, the lowest energy that is looked at, so no onset is given. A clear window, in which it stays under 1 just above the plasmon, is looked for only where the plasmon lies under 5 eV.", "The absorption of a small sphere of it in water has no strong, clear peak between 0.5 and 5 eV, but rises to 33 μm² per μm³ by 5 eV. The sphere's plasmon needs ε₁ near −3.5 and a small ε₂.", "From 4.15 eV to 4.32 eV, ε₁ is negative for one polarisation and positive for another. But to count as hyperbolic it has to be larger in size than ε₂ in both, and no such range is 0.05 eV wide. Within that stretch it comes nearest at 4.24 eV, where ε is −2.0 + 17i across c and 0.69 + 17i along c."]}, "run_times": {"this_property": ["r²SCAN single point with independent-particle optics (8 atoms, 512 k-points, 137 bands, k·p interpolation between the k-points): 1.7 min on 4 vCPUs (AMD EPYC)."]}}